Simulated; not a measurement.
{"formula": "Zr2Ir2Zn", "space_group": "Immm", "property": "relaxed structure and formation energy", "method": {"name": "r²SCAN", "program": "dft", "known_error": "On alloys and other crystals with few anions or none in our tests, it missed measured formation enthalpies by 0.05 eV per atom and volumes by 1.5% on average. Its competing phases and elements may have used one too. Put on one zero, their energies agreed within 0.13 meV per atom in nine of ten, but about one magnetic run in fifty ended in another state."}, "notes": ["A learned potential took the relaxation's first steps, and DFT finished it. No distortion of lower symmetry was looked for, except any that an order of spins or orbitals brings, so the crystal may be unstable against one.", "The values with spin–orbit coupling rest on a further run, with no atom moved. All the others leave it out.", "The hull is built from a list of measured and predicted phases of these elements, in the same method. Most of those were relaxed by a learned potential and then loosely by DFT, which in a few left the potential's cell as it was.", "In our tests the cohesive energies of 22 transition metals missed by 0.4 eV per atom on average, and a compound carries its elements' errors in proportion.", "The states at the Fermi level are averaged over about 0.1 eV.", "The formation energy is relative to ω-Zr (lower in r²SCAN than its usual form), fcc Ir and hcp Zn.", "Our list of phases has no other structure of this formula, so none was compared."], "values": {"formation_energy_eV_per_atom": -0.794, "energy_above_hull_meV_per_atom": 81, "cohesive_energy_eV_per_atom": 6.21, "band_gap_eV": 0.0, "states_at_fermi_level_per_eV_per_atom": 0.84, "unenhanced_sommerfeld_coefficient_mJ_per_K2_per_mol_of_atoms": 1.98, "density_g_per_cm3": 11.75, "volume_Å3_per_atom": 17.88, "magnetic_order": "none", "formation_energy_with_spin_orbit_eV_per_atom": -0.793, "band_gap_with_spin_orbit_eV": 0.0, "states_at_fermi_level_with_spin_orbit_per_eV_per_atom": 0.83, "dimensions_of_bonding": 3, "is_polar": false, "nearest_neighbours_Å": {"Ir–Zn": 2.56, "Zr–Ir": 2.73}, "neighbours": {"Zr": "6 Ir (2 at 2.73 and 4 at 2.91 Å), 5 Zr (1 at 3.03 and 4 at 3.58 Å) and 4 Zn (2 at 3.11 and 2 at 3.18 Å)", "Ir": "2 Zn at 2.56 Å, 2 Ir at 2.66 and 2.94 Å and 6 Zr (2 at 2.73 and 4 at 2.91 Å)", "Zn": "4 Ir at 2.56 Å and 8 Zr (4 at 3.11 and 4 at 3.18 Å) [distorted icosahedron]"}, "lowest_mixture_of_other_formulas": [{"formula": "ZrIrZn", "space_group": "Cmcm", "share_of_atoms": 0.6, "formation_energy_eV_per_atom": -0.81, "structure_is_from": "Alexandria"}, {"formula": "ZrIr", "space_group": "Cmcm", "share_of_atoms": 0.4, "formation_energy_eV_per_atom": -0.972, "structure_is_from": "the Materials Project"}], "energy_above_that_mixture_meV_per_atom": 81}, "structure": {"cell": {"a": 4.186, "b": 5.597, "c": 7.628}, "sites": [["Zr", "4i", 0, 0, 0.3015], ["Ir", "4g", 0, 0.2626, 0], ["Zn", "2b", 0, 0.5, 0.5]], "relaxed_in": "r²SCAN", "before_relaxation": {"source": "a calculated one, made by putting other elements into a structure from the Materials Project or the Crystallography Open Database and relaxing it with the learned potential PET-OMat", "space_group": "Immm", "cell": {"a": 4.191, "b": 5.637, "c": 7.686}, "sites": [["Zr", "4i", 0, 0, 0.2981], ["Ir", "4g", 0, 0.2671, 0], ["Zn", "2b", 0, 0.5, 0.5]]}}, "notes_on_the_results": {"notes": ["No lower state came from starting with parallel or opposed spins."]}, "run_times": {"relaxation_and_ground_state": ["r²SCAN single point, 14 runs: from 8 s (5 atoms, 96 k-points, spin-polarised) to 30 s (5 atoms, 500 k-points, spin-polarised, light settings) on 4 vCPUs (AMD EPYC), summing to 3.9 min.", "r²SCAN single point, 3 runs (10 atoms, 250 k-points, spin-polarised, light settings): 11 to 19 s each on 16 vCPUs (AMD EPYC), summing to 46 s.", "r²SCAN relaxation (5 atoms, 576 k-points, 7 steps): 23 s on 4 vCPUs (AMD EPYC).", "r²SCAN relaxation (5 atoms, 1,152 k-points, 6 steps): 14 s on 16 vCPUs (AMD EPYC).", "r²SCAN single point with band energies (5 atoms, 576 k-points, bands at 356 k-points): 21 s on 4 vCPUs (AMD EPYC).", "r²SCAN single point with density of states (5 atoms, 7×7×7 k-mesh, 14×14×14 k-mesh for the density of states): 13 s on 4 vCPUs (AMD EPYC).", "r²SCAN+SOC single point with density of states (5 atoms, 7×7×7 k-mesh, 14×14×14 k-mesh for the density of states): 20 s on 16 vCPUs (AMD EPYC).", "Together these used 41 vCPU-minutes."]}}